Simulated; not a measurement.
{"formula": "SrLaBi", "space_group": "P4/nmm", "property": "relaxed structure and formation energy", "method": {"name": "r²SCAN+rVV10", "program": "dft", "known_error": "On compounds with a large volume per atom in our tests, it missed measured formation enthalpies by 0.06 eV per atom and volumes by 1.7% on average. Its competing phases and elements may have used any of our builds. Put on one zero, their energies agreed within 0.13 meV per atom in nine of ten, but about one magnetic run in fifty ended in another state."}, "notes": ["A learned potential took the relaxation's first steps, and DFT finished it. No distortion of lower symmetry was looked for, except any that an order of spins or orbitals brings, so the crystal may be unstable against one.", "The values with spin–orbit coupling rest on a further run, with no atom moved and the spins started along c. All the others leave it out. In our tests on four compounds of Pb, formation energies lay 0.12 eV per atom below measured enthalpies on average without the coupling, and 0.03 below with it.", "The hull is built from a list of measured and predicted phases of these elements, in the same method. Most of those were relaxed by a learned potential and then loosely by DFT, which in a few left the potential's cell as it was.", "Without spin–orbit coupling, which lowers free atoms of Tl, Pb, Bi and Po, the cohesive energy is too high.", "The states at the Fermi level are averaged over about 0.1 eV.", "Our list of phases has no other structure of this formula, so none was compared."], "caution": "Some of these results are doubtful; see the notes after them.", "structure": {"origin_choice": 2, "cell": {"a": 4.825, "c": 9.298}, "sites": [["Sr", "2c", 0.25, 0.25, 0.3539], ["La", "2a", 0.75, 0.25, 0], ["Bi", "2c", 0.25, 0.25, 0.7266]], "relaxed_in": "r²SCAN+rVV10", "before_relaxation": {"source": "a calculated one from the Alexandria database", "space_group": "P4/nmm", "origin_choice": 2, "cell": {"a": 4.872, "c": 9.334}, "sites": [["Sr", "2c", 0.25, 0.25, 0.352], ["La", "2a", 0.75, 0.25, 0], ["Bi", "2c", 0.25, 0.25, 0.729]]}}, "values": {"formation_energy_eV_per_atom": -0.922, "energy_above_hull_meV_per_atom": 35, "cohesive_energy_eV_per_atom": 3.83, "band_gap_eV": 0.0, "states_at_fermi_level_per_eV_per_atom": 0.54, "unenhanced_sommerfeld_coefficient_mJ_per_K2_per_mol_of_atoms": 1.28, "density_g_per_cm3": 6.68, "volume_Å3_per_atom": 36.07, "magnetic_order": "ferromagnetic", "kind_of_order_is_decided_in_this_method": false, "net_moment_μB_per_formula_unit": 0.09, "formation_energy_with_spin_orbit_eV_per_atom": -0.901, "band_gap_with_spin_orbit_eV": 0.0, "dimensions_of_bonding": 3, "is_polar": false, "nearest_neighbours_Å": {"La–La": 3.41, "Sr–Bi": 3.47}, "neighbours": {"Sr": "5 Bi (1 at 3.47 and 4 at 3.49 Å), 4 La at 4.08 Å and 4 Sr at 4.36 Å", "La": "4 La at 3.41 Å, 4 Bi at 3.50 Å and 4 Sr at 4.08 Å [distorted cuboctahedron]", "Bi": "5 Sr (1 at 3.47 and 4 at 3.49 Å) and 4 La at 3.50 Å"}, "lowest_mixture_of_other_formulas": [{"formula": "Sr5Bi3", "space_group": "P6_3/mcm", "share_of_atoms": 0.533, "formation_energy_eV_per_atom": -1.096, "structure_is_from": "the Materials Project"}, {"formula": "La2Bi", "space_group": "I4/mmm", "share_of_atoms": 0.4, "formation_energy_eV_per_atom": -0.93, "structure_is_from": "the Materials Project"}, {"formula": "La", "share_of_atoms": 0.067}], "energy_above_that_mixture_meV_per_atom": 35}, "notes_on_the_results": {"notes": ["The formation energy is relative to fcc Sr (ferromagnetic in r²SCAN+rVV10, unlike the real metal; the moments lower that metal by about 8 meV per Sr atom), double hcp La and rhombohedral Bi.", "The relaxed crystal is itself among the listed phases, one from Alexandria.", "The magnetic order is undecided, since a rougher run with opposed spins, which are slight within the atomic spheres, ended near or below parallel spins and wasn't followed up. DFT often gives a metal weak moments that the real one lacks, so this one's may not be real.", "Its states at the Fermi level have no value with spin–orbit coupling, since the ground state and the further runs with it and without it don't all have the same net moment, which may or may not be the coupling's doing."]}, "run_times": {"relaxation_and_ground_state": ["The learned potential PET-MAD, first guess at the structure, which DFT may not use (6 atoms): 9 s on 4 vCPUs (Intel Xeon).", "r²SCAN+rVV10 single point, 6 runs (6 atoms): from 8 s (192 k-points, light settings) to 65 s (192 k-points, spin-polarised, light settings) on 4 vCPUs (Intel Xeon), summing to 3.0 min.", "r²SCAN+rVV10 single point, 7 runs (spin-polarised, light settings): from 10 s (12 atoms, 128 k-points) to 40 s (24 atoms, 64 k-points) on 16 vCPUs, summing to 2.2 min.", "r²SCAN+rVV10 relaxation, 9 runs: from 15 s (6 atoms, 400 k-points, 6 steps) to 2.2 min (24 atoms, 100 k-points, spin-polarised, 2 steps) on 16 vCPUs, summing to 7.0 min.", "r²SCAN+rVV10 single point with band energies (6 atoms, 400 k-points, bands at 123 k-points, spin-polarised): 34 s on 16 vCPUs (Intel Xeon).", "r²SCAN+rVV10 single point with density of states, 2 runs (6 atoms, 108 k-points, 864-point k-mesh for the density of states, spin-polarised): 14 to 23 s each on 16 vCPUs (Intel Xeon).", "r²SCAN+rVV10+SOC single point with density of states (6 atoms, 108 k-points, 864-point k-mesh for the density of states): 55 s on 16 vCPUs (Intel Xeon).", "Together these used 3.2 vCPU-hours."]}}